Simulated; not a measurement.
{"formula": "C18H14F4N2O2", "space_group": "P-1", "property": "electric field gradients and quadrupole couplings", "method": {"name": "r²SCAN+rVV10", "program": "dft", "known_error": "In our tests on 74 crystals, 83 quadrupole couplings of various elements lay typically 10% from the measured ones, and within 25% four times in five, though small ones can be far off."}, "notes": ["The gradients are for atoms at rest. Vzz is the tensor's principal value of largest size. A coupling is the size of eQVzz/h, for the isotope's tabulated quadrupole moment Q (Stone, IAEA, INDC(NDS)-0833, 2021). A site's number counts its element's sites in the structure's order.", "Our tests had no ²H, and no ¹⁴N in a molecule. Where water or a CH₃, NH₃ or NH₄ group turns, a measured coupling is an average, and can be far smaller.", "The remaining notes are on the crystal's structure and ground state.", "In a crystal of molecules, the gap in r²SCAN+rVV10 was typically 35 to 45% narrower than by G₀W₀ in our tests."], "caution": "Some of these results are doubtful; see the notes after them.", "structure": {"cell": {"a": 6.084, "b": 7.36, "c": 8.913, "alpha": 87.63, "beta": 75.53, "gamma": 71.25}, "sites": [["C", "2i", 0.0079, 0.31, 0.2816], ["C", "2i", 0.0591, 0.2299, 0.4183], ["C", "2i", 0.0746, 0.8929, 0.4882], ["C", "2i", 0.13, 0.4298, 0.2037], ["C", "2i", 0.2416, 0.268, 0.4667], ["C", "2i", 0.3568, 0.3861, 0.38], ["C", "2i", 0.3504, 0.027, 0.9031], ["C", "2i", 0.3779, 0.8734, 0.9995], ["C", "2i", 0.47, 0.1606, 0.901], ["H", "2i", 0.0879, 0.4992, 0.1001], ["H", "2i", 0.1287, 0.7171, 0.7634], ["H", "2i", 0.1186, 0.8513, 0.3653], ["H", "2i", 0.2429, 0.8715, 0.5202], ["H", "2i", 0.2886, 0.2119, 0.5729], ["H", "2i", 0.4991, 0.4194, 0.4141], ["H", "2i", 0.4557, 0.6101, 0.1925], ["O", "2i", 0.4292, 0.3123, 0.8117], ["N", "2i", 0.3015, 0.4687, 0.252], ["F", "2i", 0.2031, 0.0476, 0.8087], ["F", "2i", 0.2605, 0.7483, 0.9931]], "relaxed_in": "r²SCAN+rVV10", "starting_structure": "a measured one from the Crystallography Open Database"}, "values": {"sites": {"C1": {"Vzz_1e21_V_per_m2": 2.83, "asymmetry": 0.06}, "C2": {"Vzz_1e21_V_per_m2": 3.86, "asymmetry": 0.18}, "C3": {"Vzz_1e21_V_per_m2": -0.93, "asymmetry": 0.71}, "C4": {"Vzz_1e21_V_per_m2": 3.11, "asymmetry": 0.7}, "C5": {"Vzz_1e21_V_per_m2": 2.86, "asymmetry": 0.04}, "C6": {"Vzz_1e21_V_per_m2": 2.85, "asymmetry": 0.67}, "C7": {"Vzz_1e21_V_per_m2": 4.74, "asymmetry": 0.28}, "C8": {"Vzz_1e21_V_per_m2": 4.71, "asymmetry": 0.27}, "C9": {"Vzz_1e21_V_per_m2": -1.92, "asymmetry": 0.82}, "H1": {"Vzz_1e21_V_per_m2": 2.86, "asymmetry": 0.07, "isotope": "2H", "quadrupole_coupling_size_MHz": 0.197, "highest_NQR_line_MHz": 0.152}, "H2": {"Vzz_1e21_V_per_m2": 2.86, "asymmetry": 0.06, "isotope": "2H", "quadrupole_coupling_size_MHz": 0.198, "highest_NQR_line_MHz": 0.151}, "H3": {"Vzz_1e21_V_per_m2": 2.72, "asymmetry": 0.02, "isotope": "2H", "quadrupole_coupling_size_MHz": 0.188, "highest_NQR_line_MHz": 0.142}, "H4": {"Vzz_1e21_V_per_m2": 2.74, "asymmetry": 0.04, "isotope": "2H", "quadrupole_coupling_size_MHz": 0.189, "highest_NQR_line_MHz": 0.144}, "H5": {"Vzz_1e21_V_per_m2": 2.8, "asymmetry": 0.07, "isotope": "2H", "quadrupole_coupling_size_MHz": 0.194, "highest_NQR_line_MHz": 0.148}, "H6": {"Vzz_1e21_V_per_m2": 2.83, "asymmetry": 0.06, "isotope": "2H", "quadrupole_coupling_size_MHz": 0.196, "highest_NQR_line_MHz": 0.15}, "H7": {"Vzz_1e21_V_per_m2": 1.83, "asymmetry": 0.26, "isotope": "2H", "quadrupole_coupling_size_MHz": 0.126, "highest_NQR_line_MHz": 0.103}, "O": {"Vzz_1e21_V_per_m2": 15.7, "asymmetry": 0.53, "isotope": "17O", "quadrupole_coupling_size_MHz": 9.74, "highest_NQR_line_MHz": 2.79}, "N": {"Vzz_1e21_V_per_m2": -7.87, "asymmetry": 0.19, "Vzz_axis": "at 59° to its shortest bond (to C)", "isotope": "14N", "quadrupole_coupling_size_MHz": 3.89, "highest_NQR_line_MHz": 3.11}, "F1": {"Vzz_1e21_V_per_m2": 28.6, "asymmetry": 0.1}, "F2": {"Vzz_1e21_V_per_m2": 28.5, "asymmetry": 0.08}}}, "ground_state": {"method": "r²SCAN+rVV10", "program": "dft", "energy_above_hull_meV_per_atom": 322, "magnetic_order": "none"}, "notes_on_the_results": {"notes": ["By Löwdin's projections, N's p orbital along the axis of Vzz holds 1.54 electrons, and the two across it 1.18 each on average. These counts move charge from anions to cations, so they compare only between sites with like neighbours, and to about 0.03 electron. In our tests such counts followed large changes of a gradient, but not always those of about 10%.", "Where the asymmetry is near 1, Vzz's sign and axis say little.", "The remaining notes are on the crystal's structure and ground state.", "Its volume ends 5% smaller than in the measured structure from which it began. The calculation leaves out thermal and zero-point expansion."]}, "run_times": {"this_property": ["r²SCAN+rVV10 single point with electric field gradients (40 atoms, 120 k-points): 14 s on 16 vCPUs (AMD EPYC).", "r²SCAN+rVV10 single point (40 atoms, 120 k-points): 22 s on 16 vCPUs (AMD EPYC).", "Together these used 9.6 vCPU-minutes."]}}